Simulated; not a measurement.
{"formula": "La2H4S", "space_group": "R-3m", "property": "Bader charges", "method": {"name": "r²SCAN, with Bader's analysis of the density", "program": "our DFT code", "known_error": "In our tests on over 100 crystals, our DFT code's and VASP's mean charges of an element differed by 0.01 e in the median, and by about 0.3 e at most, in perchlorates, where our DFT code's match a calculation with all the electrons."}, "notes": ["A Bader charge is not an oxidation state: in a salt it's usually smaller, and in an alloy it also counts how the atoms share the space.", "Our own script averages the atoms' charges, and gives any maximum of the density on a bond between two like atoms of a non-metal or metalloid to those atoms.", "The remaining notes are on the crystal's structure and ground state.", "The gap in r²SCAN is typically 20 to 30% too narrow, by our tests."], "values": {"mean_charges_e": {"La": 1.89, "H": -0.62, "S": -1.29}, "mean_basin_volumes_Å3": {"La": 20.0, "H": 9.0, "S": 26.9}}, "structure": {"cell": {"a": 4.017, "c": 22.106}, "sites": [["La", "6c", 0, 0, 0.2457], ["H", "6c", 0, 0, 0.1359], ["H", "6c", 0, 0, 0.431], ["S", "3a", 0, 0, 0]], "relaxed_in": "r²SCAN", "starting_structure": "a calculated one from the Alexandria database"}, "ground_state": {"method": "r²SCAN", "program": "our DFT code", "energy_above_hull_meV_per_atom": 0, "magnetic_order": "none"}, "run_times": {"this_property": ["Our DFT code, r²SCAN single point with Bader charges (7 atoms, 400 k-points): 8 s on 4 vCPUs (Intel Xeon)."]}}